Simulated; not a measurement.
{"formula": "Nb5Ru6Pd", "space_group": "Immm", "property": "optical response and colour of a metal", "method": {"name": "r²SCAN", "program": "dft", "known_error": "In our tests on 21 metals, its reflectance near 633 nm missed the measured one by 4 percentage points in the median, but by 19 to 28 in copper, TiN and AuAl₂, and in an earlier test by 38 in VN."}, "notes": ["The spectrum is that of independent particles, without local fields or spin–orbit coupling. The free electrons' damping isn't calculated, but taken as 0.1 eV. The transitions between bands are smeared by 0.1 eV, and their lifetimes, which would smooth peaks and dips, are left out.", "A reflectance is a flat surface's at normal incidence, and the colour is that of its mirror reflection in daylight. They and ε are means over polarisations. The film is free-standing and has that mean ε, and the sunlight is AM1.5G. The sphere is far smaller than the wavelength, and a value for a range is a mean over photon energy.", "The lowest plasmon is taken as the first energy at which ε₁ rises through zero with an ε₂ under 2, or under 5 if that zero is sharp. The strongest peak of energy loss can lie far higher. Over 8 eV ε₁ often grazes zero, so the plasmon can be many eV wide, and another zero could have counted. Its energy hasn't been tested against measurement."], "values": {"unscreened_plasma_energy_of_free_electrons_eV": 2.55, "least_unscreened_plasma_energy_over_polarisations_eV": 2.35, "polarisation_of_plasmon_and_onset": "along a", "lowest_plasmon_eV": 10.77, "interband_onset_eV": null, "reflectance_percent": {"450 nm": 61, "550 nm": 60, "633 nm": 60, "650 nm": 60}, "permittivity_at_633_nm": {"ε1": 16, "ε2": 39}, "interband_ε2": {"0.5 eV": 69, "0.75 eV": 43, "1 eV": 39, "1.25 eV": 37, "1.5 eV": 38, "2 eV": 39, "3 eV": 34, "5 eV": 14}, "colour_CIELAB": {"L*": 82, "a*": 0, "b*": -1, "C*": 1}, "sunlight_absorbed_by_an_opaque_piece_percent": 39, "daylight_through_a_10_nm_film_percent": 10, "width_of_hyperbolic_range_eV": 0.0, "absorption_of_a_small_sphere_in_water_um2_per_um3": {"400 to 700 nm": 6.5, "700 to 1350 nm": 2.7}, "mean_interband_ε2_from_800_to_2500_nm": 42}, "structure": {"cell": {"a": 4.324, "b": 6.74, "c": 12.814}, "sites": [["Nb", "2a", 0, 0, 0], ["Nb", "4i", 0, 0, 0.3571], ["Nb", "4j", 0.5, 0, 0.1793], ["Ru", "4h", 0, 0.2791, 0.5], ["Ru", "8l", 0, 0.23, 0.1702], ["Pd", "2d", 0.5, 0, 0.5]], "relaxed_in": "r²SCAN", "starting_structure": "a calculated one from the Alexandria database"}, "ground_state": {"method": "r²SCAN", "program": "dft", "energy_above_hull_meV_per_atom": 46, "magnetic_order": "none"}, "notes_on_the_results": {"notes": ["The free electrons' plasma energy is 2.55 eV (2.9 along a, 2.4 along b and 2.4 along c). The plasmon is given for light polarised along a, where the crystal conducts best. That polarisation's ε₁ first rises through zero at 0.68 eV, but with an ε₂ of 49 that is too damped to count as a plasmon. The lowest zero that is sharp, or has little loss, is the plasmon at 10.77 eV.", "For light polarised along a, the ε₂ of the transitions between bands is already over 1 at 0.3 eV, the lowest energy that is looked at, so no onset is given. A clear window, in which it stays under 1 just above the plasmon, is looked for only where the plasmon lies under 5 eV.", "The absorption of a small sphere of it in water has no strong, clear peak between 0.5 and 5 eV, but rises to 33 μm² per μm³ by 5 eV. The sphere's plasmon needs ε₁ near −3.5 and a small ε₂.", "From 2.85 eV to 3.26 eV, ε₁ is negative for one polarisation and positive for another, and that is the widest of several such stretches. But to count as hyperbolic it has to be larger in size than ε₂ in both, and no such range is 0.05 eV wide. Within that stretch it comes nearest at 3.13 eV, where ε is −2.7 + 31i along a, 3.7 + 34i along b and −3.9 + 36i along c."]}, "run_times": {"this_property": ["r²SCAN single point with independent-particle optics (12 atoms, 320 k-points, 160-point k-mesh for the optics, 208 bands, k·p interpolation between the k-points): 2.5 min on 4 vCPUs (AMD EPYC)."]}}